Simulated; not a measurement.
{"formula": "AuSn4", "space_group": "Ccce", "property": "dilute substitutional solute", "of": {"solute": "Zr"}, "method": {"name": "r²SCAN supercell, relaxed in a fixed cell and corrected for its strain", "program": "dft", "known_error": "In pure non-magnetic metals, plain r²SCAN missed 22 measured heats of solution by 0.13 eV on average and up to 0.5, 32 changes of volume by 0.6 Å³ and up to 3.8, with transition metals' the worst, and 18 bindings with a vacancy by 0.07 eV and up to 0.2, and all three heats at saturation were 0.3 to 0.7 eV too high; no compound was checked."}, "notes": ["One atom of Zr took the place of one of Sn or Au in a supercell of 60 atoms that repeats every 11.9 Å, and the atoms were relaxed in the fixed cell. Each of two unlike sites was calculated.", "The values leave out spin–orbit coupling.", "The remaining notes are on the crystal's structure and ground state.", "r²SCAN puts grey tin, the reference for Sn, about 0.1 eV per atom too far below white tin, the metal (against the real difference in Mehl et al., arXiv:2010.07168). So a metal's formation energy can be about 0.1 eV too high for each Sn atom, as our fit to measured intermetallics also finds, with a wide scatter. That changes its energy above the hull only where elemental Sn is a competing phase."], "values": {"replaces": "Sn", "heat_of_solution_from_its_element_eV": -0.66, "chemical_potential_of_the_replaced_atom_for_that_heat_from_its_element_eV": 0.0, "heat_of_solution_at_saturation_eV": 0.84, "change_of_volume_Å3_per_solute_atom": -5.4}, "structure": {"origin_choice": 2, "cell": {"a": 6.577, "b": 11.853, "c": 6.538}, "sites": [["Au", "4a", 0, 0.25, 0.25], ["Sn", "16i", 0.1647, 0.1194, 0.5852]], "relaxed_in": "r²SCAN", "starting_structure": "a measured one from the Crystallography Open Database"}, "ground_state": {"method": "r²SCAN", "program": "dft", "energy_above_hull_meV_per_atom": 85, "magnetic_order": "none"}, "notes_on_the_results": {"notes": ["Its heat of solution on Sn is −0.66 eV, counted from ω-Zr (space group P6/mmm, lower in r²SCAN than its usual form), so dissolving it gives off heat. By these energies the host lies above a mixture of other phases, and so can't grow in equilibrium. The conditions that those would set stand in for its growth, with a chemical potential, counted from the element at 0 K, of 0.00 eV for Sn. The heat would be −0.03 eV on Au. At saturation the heat on Sn is 0.84 eV, with chemical potentials, counted from the elements at 0 K, of −1.50 eV for Zr and 0.00 eV for Sn, in equilibrium with elemental Sn, solid Au₂Sn₃ from our own calculations and solid Zr₃Au₄Sn₄ from OQMD. That heat depends on how stable solid Au₂Sn₃ and solid Zr₃Au₄Sn₄ really are, for which only a predicted structure was used. The higher the heat at saturation, the less dissolves. The host lies 85 meV per atom above its competing phases of other formulas, and is taken as level with them for the chemical potentials, which is a convention: setting them by the host and some of those phases could move a heat by many times that much.", "With the Zr on Sn, relaxing moves the nearest atoms: 2 Au by 0.24 Å outwards on average; 6 Sn by 0.02 to 0.28 Å inwards. The Zr ends 0.44 Å off the site, and as nearest neighbours has 2 Au at 2.89 to 2.91 Å and 8 Sn at 3.05 to 3.42 Å. By the cell's stress and the host's bulk modulus, each atom of Zr would shrink the crystal by 5.4 Å³, or 21% of a mean atom's volume. The Zr has next to no moment.", "On Au the Zr would change the volume by +7.0 Å³, and has 8 Sn at 2.97 Å.", "No site between the atoms was calculated. Each cell was relaxed again after the Zr had been pushed 0.3 Å off its place, so that no symmetry could hold it. That gained no more than 0.02 eV. A lower form may still have been missed. Zero-point motion and the entropy of vibrations are left out.", "The remaining notes are on the crystal's structure and ground state.", "The crystal's relaxation began in space group Aea2 with 10 atoms in the primitive cell, and ended within 0.03 Å of the higher symmetry of space group Ccce."]}, "run_times": {"this_property": ["Choice of a supercell: 2 s on 16 vCPUs (Intel Xeon).", "r²SCAN single point, 7 runs: from 13 s (10 atoms, 750 k-points) to 8.2 min (60 atoms, 5×5×5 k-mesh) on 16 vCPUs (AMD EPYC), summing to 18 min.", "r²SCAN relaxation in a fixed cell, 6 runs (60 atoms, 16 k-points): from 67 s (4 steps) to 2.8 min (6 steps) on 16 vCPUs (AMD EPYC), summing to 12 min.", "Together these used 8.1 vCPU-hours.", "Its runs, timed or not, include those on the perfect crystal, but not any shared ones behind its elements' energies and its competing phases."]}}